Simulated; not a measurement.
{"formula": "TiCoRuGa", "space_group": "F-43m", "property": "relaxed structure and formation energy", "method": {"name": "r²SCAN", "program": "dft", "known_error": "On alloys and other crystals with few anions or none in our tests, it missed measured formation enthalpies by 0.05 eV per atom and volumes by 1.5% on average. Its competing phases and elements may have used one too. Put on one zero, their energies agreed within 0.13 meV per atom in nine of ten, but about one magnetic run in fifty ended in another state."}, "notes": ["A learned potential took the relaxation's first steps, and DFT finished it. No distortion of lower symmetry was looked for, except any that an order of spins or orbitals brings, so the crystal may be unstable against one.", "The hull is built from a list of measured and predicted phases of these elements, in the same method. Most of those were relaxed by a learned potential and then loosely by DFT, which in a few left the potential's cell as it was.", "In our tests the cohesive energies of 22 transition metals missed by 0.4 eV per atom on average, and a compound carries its elements' errors in proportion.", "Our list of phases has no other structure of this formula, so none was compared.", "r²SCAN puts the magnetic metals Cr, Fe and Co too low in energy beside many of their compounds, so one that has been made can seem unstable, most of all where that element is among its competing phases. In our tests, the formation energies of CoSb, Co₂P, Zr₂Co, HfCo₂, FeGe, FeSi and Cr₃Si lay about 0.1 to 0.2 eV per atom above measured ones, but those of Pt's alloys with Cr or Fe (CrPt₃, FePt, FePt₃ and Fe₃Pt) lay about as far below."], "caution": "Some of these results are doubtful; see the notes after them.", "structure": {"cell": {"a": 5.921}, "sites": [["Ti", "4a", 0, 0, 0], ["Co", "4c", 0.25, 0.25, 0.25], ["Ru", "4d", 0.75, 0.75, 0.75], ["Ga", "4b", 0.5, 0.5, 0.5]], "relaxed_in": "r²SCAN", "before_relaxation": {"source": "a calculated one, made by putting other elements into a structure from the Materials Project or the Crystallography Open Database and relaxing it with the learned potential PET-OMat", "space_group": "F-43m", "cell": {"a": 5.97}, "sites": [["Ti", "4a", 0, 0, 0], ["Co", "4c", 0.25, 0.25, 0.25], ["Ru", "4d", 0.75, 0.75, 0.75], ["Ga", "4b", 0.5, 0.5, 0.5]]}}, "values": {"formation_energy_eV_per_atom": -0.6, "energy_above_hull_meV_per_atom": 0, "cohesive_energy_eV_per_atom": 5.24, "band_gap_eV": 0.0, "states_at_fermi_level_per_eV_per_atom": 0.06, "unenhanced_sommerfeld_coefficient_mJ_per_K2_per_mol_of_atoms": 0.15, "density_g_per_cm3": 8.88, "volume_Å3_per_atom": 12.97, "magnetic_order": "none", "dimensions_of_bonding": 3, "is_polar": false, "nearest_neighbours_Å": {"Co–Ga": 2.56, "Ti–Co": 2.56, "Ti–Ru": 2.56}, "neighbours": {"Ti": "4 Co at 2.56 Å, 4 Ru at 2.56 Å and 6 Ga at 2.96 Å", "Co": "4 Ti at 2.56 Å, 4 Ga at 2.56 Å and 6 Ru at 2.96 Å", "Ru": "4 Ti at 2.56 Å, 4 Ga at 2.56 Å and 6 Co at 2.96 Å", "Ga": "4 Co at 2.56 Å, 4 Ru at 2.56 Å and 6 Ti at 2.96 Å"}, "lowest_mixture_of_other_formulas": [{"formula": "Co2TiGa", "space_group": "Fm-3m", "share_of_atoms": 0.5, "formation_energy_eV_per_atom": -0.509, "structure_is_from": "the Materials Project"}, {"formula": "Ru2TiGa", "space_group": "Fm-3m", "share_of_atoms": 0.5, "formation_energy_eV_per_atom": -0.682, "structure_is_from": "the Materials Project"}], "energy_above_that_mixture_meV_per_atom": -4}, "notes_on_the_results": {"notes": ["The states at the Fermi level are averaged over about 0.1 eV. Its bands overlap so little that this average may be what gives it most of them, so they and the Sommerfeld coefficient are only rough.", "The formation energy is relative to ω-Ti (lower in r²SCAN than its usual form), ferromagnetic fcc Co (lower in r²SCAN than its usual form), hcp Ru and α-Ga.", "The relaxed crystal is itself among the listed phases, one from Alexandria.", "No lower state came from starting with parallel spins. The first, coarse run had moments, which died in the relaxation.", "It has no gap, as the valence and conduction bands overlap, by at least 0.16 eV.", "Its bands, in r²SCAN, touch or overlap only slightly, and that functional can close a real gap."]}, "run_times": {"relaxation_and_ground_state": ["r²SCAN single point, 4 runs (4 atoms): from 4 s (9×9×9 k-mesh, spin-polarised, light settings) to 6 s (9×9×9 k-mesh, light settings) on 4 vCPUs, summing to 19 s.", "r²SCAN relaxation, 3 runs (4 atoms, 4 steps): from 8 s (9×9×9 k-mesh, spin-polarised) to 16 s (16×16×16 k-mesh) on 4 vCPUs, summing to 33 s.", "r²SCAN single point with band energies, 3 runs (4 atoms, 1,024 k-points): from 5 s (bands at 8 k-points) to 14 s (bands at 414 k-points) on 4 vCPUs (Intel Xeon), summing to 32 s.", "Together these used 5.6 vCPU-minutes."]}}